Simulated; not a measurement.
{"formula": "V2O5", "space_group": "C2/c", "property": "vacancy", "of": {"defect": "V vacancy", "charge": 0}, "method": {"name": "r²SCAN supercell, relaxed in a fixed cell", "program": "dft", "known_error": "In 25 pure metals the vacancy's energy was 0.3 eV from the measured one on average and up to 1.1 eV off, and five vacancies other than O's in compounds with a gap were 0.2 to 1.1 eV too low; no alloy or metallic compound was checked, and of magnetic compounds only two oxides, whose O vacancies were 0.3 and 0.9 eV too high."}, "notes": ["It is in a supercell of 112 atoms that repeats every 10.7 Å.", "In the compound the chemical potential of V is at most its element's, and wherever it is lower, the vacancy costs less by as much.", "Only the neutral defect was calculated, though in a crystal with a gap a charged one may cost less.", "The remaining notes are on the crystal's structure and ground state.", "A real form can lie above another if it is made at high pressure or temperature. DFT can also misrank two forms, as r²SCAN puts rutile above anatase, and hcp Co above bcc.", "The gap in r²SCAN is typically 20 to 30% too narrow, by our tests."], "caution": "The crystal's structure or ground state is in some doubt; see the notes after the results.", "values": {"formation_energy_with_its_atom_put_in_its_element_eV": 11.54, "the_same_with_no_atom_moved_eV": 16.11, "element_as": "bcc V (space group Im-3m)", "change_of_net_moment_muB": 1.0}, "structure": {"cell": {"a": 11.847, "b": 4.647, "c": 5.344, "beta": 103.82}, "sites": [["V", "8f", 0.1413, 0.239, 0.2401], ["O", "4e", 0, 0.1146, 0.25], ["O", "8f", 0.1094, 0.4378, 0.9822], ["O", "8f", 0.2039, 0.0679, 0.6327]], "relaxed_in": "r²SCAN", "starting_structure": "a calculated one from the Materials Project"}, "ground_state": {"method": "r²SCAN", "program": "dft", "energy_above_hull_meV_per_atom": 49, "magnetic_order": "none"}, "notes_on_the_results": {"notes": ["Relaxing moves the nearest atoms: 3 O by between 0.81 Å inwards and 0.14 Å outwards. That counts only the distance from the site, and the whole move is up to 1.43 Å. The distances that shorten by 0.4 Å or more, to under 3.6 Å, are 1 O–O from 2.64 to 1.26 Å, 1 O–O from 2.62 to 1.45 Å, 1 O–V from 3.74 to 2.96 Å, 1 O–V from 4.29 to 3.59 Å, 1 O–O from 2.77 to 2.23 Å, 1 O–O from 3.80 to 2.90 Å and 3 more, which may include new bonds.", "The crystal's gap in r²SCAN is 1.64 eV, and the vacancy leaves 1.0 electrons in it, about 0.4 eV above the valence band.", "A learned potential (PET-OMat) gave DFT its first guess. It also pushed the atoms around this vacancy to look for other minima, and found 12 low ones, of which DFT took the seven lowest. One of those led DFT to the form that counts. Such a search can miss a still lower one. Six further starting structures for DFT had a new bond or two between the vacancy's anions. Those gave no clearly lower form. Also relaxed: the same site from another pushed guess, 0.04 eV higher (its largest move is O's 1.54 Å and its shortest new contact is O–O at 1.30 Å); the same site from another pushed guess, 0.15 eV higher (its largest move is O's 1.70 Å and its shortest new contact is O–O at 1.23 Å); the same site from another pushed guess, 0.28 eV higher (its largest move is O's 1.75 Å and its shortest new contact is O–O at 1.22 Å); the same site from a starting structure with bonded anions, 0.84 eV higher; the same site from a starting structure with bonded anions, 1.04 eV higher; the same site from a starting structure with bonded anions, 1.08 eV higher; the same site from a starting structure with bonded anions, 1.17 eV higher; the same site from another pushed guess, 1.59 eV higher; the same site from the undistorted crystal, 2.00 eV higher.", "The remaining notes are on the crystal's structure and ground state.", "The crystal lies 49 meV per atom above another structure of this formula, one from our own calculations in space group P4/n.", "Another structure of this formula, a measured one (COD 2020756) in space group Pmmn, lies 37 meV per atom below the crystal."]}, "run_times": {"this_property": ["The learned potential PET-OMat, relaxations of a supercell with a vacancy (111 atoms, 1 defect position): 4.2 min on 16 vCPUs (AMD EPYC).", "r²SCAN relaxation in a fixed cell, 29 runs (6 k-points): from 61 s (112 atoms, 7 steps) to 3.6 min (111 atoms, spin-polarised, 10 steps) on 16 vCPUs (AMD EPYC), summing to 71 min.", "r²SCAN single point, 32 runs (111 atoms, spin-polarised): from 54 s to 2.9 min (both of those: 6 k-points) on 16 vCPUs, summing to 40 min.", "r²SCAN single point, 2 runs (14 atoms): 7 s (48 k-points) and 9 s (144 k-points) on 4 vCPUs (AMD EPYC).", "Together these used 31 vCPU-hours.", "Its runs, timed or not, include those on the perfect crystal, but not any shared ones behind its element's energy."]}}